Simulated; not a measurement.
{"property": "adsorption energy", "adsorbate": "CF2", "adsorbate_name": "difluorocarbene", "adsorbate_formula": "CF2", "surface": "bare bixbyite Y₂O₃(111)", "series": ["Adsorption of CF2 on bare oxides, changing the oxide", "Adsorption of CF2 on bixbyite Y₂O₃(111), changing how the surface is ended"], "definition": "The energy of the slab with one adsorbate, less those of the relaxed clean slab and the free adsorbate, so that a negative one means binding. It has no zero-point, thermal or spin–orbit term.", "method": "Plane-wave PAW DFT, with a dipole correction and Gaussian smearing of 0.01 eV, extrapolated to none. r²SCAN+rVV10 relaxed the slabs at a cutoff of 570 eV with the Γ point. rev-vdW-DF2, RPBE-D3, HSE06-D3 and ωB97M-V are self-consistent single points on those structures, at 510 eV (570 for ωB97M-V). D3 is the dftd3 library's, with zero damping for RPBE and Becke–Johnson damping for HSE06. The free adsorbate is in a box, at Γ. The DFT code's cutoffs are the middle of a smooth edge, and its single points have its search for lower electronic states. The slab's runs have no spin, and that with the adsorbate was tested for a magnetic state.", "slab": "The slab was cut from the bulk crystal, with 3 trilayers, of which the lowest is held. Its back is bare and relaxed. Its cell has 72 O and 48 Y, and one adsorbate on one side, which is 0.52 per nm².", "search": "The learned potential PET-MAD with D3 proposed poses from 80 starts and 24 further moves, and a second search proposed other sites for a product. DFT took a few steps in 13 trials, and went on to relax 6. The search was for the whole molecule, and didn't look for its reactions, whose products may lie much lower. Starts were put in contact, so a barrier may lie between the gas and a structure here.", "known_errors": "Against 25 measured energies of small molecules on bare MgO, TiO₂ and ZnO, r²SCAN+rVV10 passed our check. It missed them by 0.12 eV on average (20% of their mean), always binding too strongly, and changes between like cases by 0.08 eV (23%). The other methods' errors in the energies were 9% in rev-vdW-DF2, 17% in RPBE-D3, 24% in HSE06-D3 and 19% in ωB97M-V. None of those adsorbates had F, so this case counts as unchecked. In 76 adsorptions of molecules on silicon and, less often, its oxide and nitride, mostly weak ones, the mean differences from our values corrected to CCSD(T) were 8% (0.05 eV) for r²SCAN+rVV10, 10% for rev-vdW-DF2, 12% for ωB97M-V, 15% for RPBE-D3 and 17% for HSE06-D3. In 70 random cases, two searches that were at least as thorough as this one differed by over 0.05 eV in five (by up to 1.2 eV, or about 50%), and in a sixth only one of them found a minimum with the molecule whole. So a lower structure is missed in a few per cent or more. In 25 cases, 1.3 to 2 times the area moved the energy by 0.02 eV on average (1%), and 0.19 at most. In 27 cases on nine crystalline faces, a slab half as thick again moved it by 0.01 eV on average (1%) and 0.08 at most, but on rutile TiO₂(110) the thickness moved it by up to 0.3 eV (12%).", "adsorption_energy_eV": {"r²SCAN+rVV10": -2.34, "rev-vdW-DF2": -2.08, "RPBE-D3": -1.71, "HSE06-D3": -2.29, "ωB97M-V": -2.14}, "agreement": "The 5 functionals agree on the sign. They span 0.63 eV, or 27% of r²SCAN+rVV10's value.", "lower_product_from_another_start": {"about": "So in r²SCAN+rVV10 the whole adsorbate is at best metastable. The barrier to this wasn't calculated and may be high, and other products may lie lower.", "binding": "It is split into CO (with O from the slab, bonded to the surface's Y) and 2 × F (bonded to the surface's Y). Within the adsorbate 2 C–F bonds opened. Within the slab 3 Y–O bonds opened.", "energy_from_the_same_zero_eV": {"r²SCAN+rVV10": -5.88, "rev-vdW-DF2": -5.56, "RPBE-D3": -5.4, "HSE06-D3": -5.7, "ωB97M-V": -6.05}}, "in_r²SCAN+rVV10": {"geometry": {"about": "A bond here is a distance within 0.4 Å of the sum of two covalent radii, or 0.3 Å with H.", "binding": "Its C is bonded to 1 O and 1 Y of the surface; 2 of its F are each bonded to 1 Y of the surface.", "bonds_to_the_surface": {"adsorbate C (which had bonds to 2 F) to surface Y (which had bonds to 5 O)": {"ang": [2.38], "bond_index_ICOBI": [0.47]}, "adsorbate F (which had bonds to 1 C) to surface Y (which had bonds to 5 O)": {"ang": [2.38, 2.43], "bond_index_ICOBI": [0.23, 0.2]}, "adsorbate C (which had bonds to 2 F) to surface O (which had bonds to 4 Y)": {"ang": [1.35], "bond_index_ICOBI": [1.14]}}, "height_of_its_lowest_C_over_the_outermost_O_ang": 0.11, "its_most_changed_bonds_free_and_adsorbed_ang": {"C–F": [[1.305, 1.489], [1.305, 1.478]]}, "angles_free_and_adsorbed_deg": {"at its bonded C": [[104.5], [99.1]]}, "largest_move_in_the_slab_but_for_H_ang": {"Y": 0.21}, "shortest_distance_to_its_periodic_images_ang": 12.71}, "parts_of_the_energy_eV": {"straining_the_slab": 0.8, "straining_the_adsorbate": 0.97, "joining_the_two_in_those_shapes": -4.11}, "rVV10's_term_within_the_whole_eV": -0.2, "bader_charges_e": {"net_on_the_adsorbate's_atoms": -0.25, "at_its_closest_bonds_before_and_after": {"adsorbate C (which had bonds to 2 F)": [1.37, 1.11], "surface O (which had bonds to 4 Y)": [-1.5, -1.37], "adsorbate F (which had bonds to 1 C)": [-0.69, -0.68], "surface Y (which had bonds to 5 O)": [2.17, 2.14]}}, "dipole_of_the_free_adsorbate_debye": 0.68, "shift_of_the_vacuum_level_on_adsorption_eV": 0.39, "vibrations": {"about": "Harmonic and unscaled. The slab is fixed but for atoms bonded to the adsorbate (unless 6.5 or more times as heavy as their partner), so some modes are partly the slab's. The zero-point change is with all of it fixed. The adsorbed list has only modes with over 12% of their kinetic energy on the adsorbate. Modes against the surface are rough, and those under 100 cm⁻¹ aren't listed.", "free_per_cm": [1214, 1086, 669], "adsorbed_per_cm": [1112, 866, 670, 625, 486, 418, 355, 257, 233, 228, 211, 208, 186, 175, 156, 138], "change_of_zero_point_energy_on_adsorption_eV": 0.07}, "other_relaxed_structures": [{"binding": "Its C is bonded to 1 O and 1 Y of the surface; 1 of its F is bonded to 1 Y of the surface.", "closest_bonds": ["adsorbate C (which had bonds to 2 F) to surface Y (which had bonds to 5 O), 2.41 Å", "adsorbate C (which had bonds to 2 F) to surface O (which had bonds to 3 Y), 1.37 Å"], "energy_from_the_same_zero_eV": -2.27}], "structure": {"about": "In Å, from the slab's nearest atom, with z along the outward normal.", "cell_ang": [[14.966, 0.0, 0.0], [-7.483, 12.961, 0.0], [0.0, 0.0, 25.0]], "adsorbate": ["C 0.04 0.43 1.28", "F 1.14 -0.34 1.92", "F -1.11 -0.22 1.96"], "nearest_atoms_of_the_slab": ["O 0.00 0.00 0.00", "Y -1.90 -1.61 0.20", "Y 0.11 2.42 -0.02", "Y 1.73 -1.68 -0.02", "O -0.10 -2.73 0.57", "O 3.65 -0.57 -0.24", "O -3.43 -0.07 -0.46", "O -2.01 2.70 -0.62", "O 2.30 2.95 -0.20", "O -3.68 -2.70 0.74", "O 0.29 2.04 -2.24"]}}, "orbital_levels_from_the_vacuum_eV": {"about": "A thin slab's edges differ from a thick crystal's, and may be those of either face. An empty level within 1.2 eV of the vacuum is left out.", "r²SCAN+rVV10": {"clean_slab_over_the_whole_zone": {"highest_filled": -5.7, "lowest_empty": -2.19}, "free_adsorbate": {"highest_filled": -7.59, "lowest_empty": -3.33}, "with_the_adsorbate_on_the_mesh": {"highest_filled": -6.01, "lowest_empty": -2.51, "shares_of_those_on_the_adsorbate": [0.33, 0.0]}}, "HSE06": {"clean_slab_over_the_whole_zone": {"highest_filled": -6.37, "lowest_empty": -1.99}, "free_adsorbate": {"highest_filled": -8.5, "lowest_empty": -2.8}, "with_the_adsorbate_on_the_mesh": {"highest_filled": -6.69, "lowest_empty": -2.33, "shares_of_those_on_the_adsorbate": [0.27, 0.0]}}}, "runs_below": "They are those on the slab with its adsorbate, and any that ran out of memory. The references' had like inputs, and are left out with their warnings. The first steps were stopped after six on purpose, which the DFT code can call a failure.", "run_times": ["search for poses with the learned potential PET-MAD-S 1.6.0 and D3 (123 atoms): 1,242 s on 16 vCPUs (AMD EPYC).", "r²SCAN+rVV10 first steps from several poses in the DFT code, 4 runs (123 atoms): 291 to 638 s each on 8 vCPUs (AMD EPYC).", "r²SCAN+rVV10 relaxation, 4 runs (123 atoms): 68 to 480 s each on 8 vCPUs (AMD EPYC).", "relaxations with a learned potential, and not DFT (123 atoms): 53 s on one shared H100.", "r²SCAN+rVV10 forces at displaced structures, for vibrations, in the DFT code (123 atoms): 1,742 s on 8 vCPUs (AMD EPYC).", "run in the DFT code that needed more memory, 3 runs: 211 to 279 s each on 8 vCPUs (AMD EPYC).", "r²SCAN+rVV10 single point, 3 runs (123 atoms): 171 to 222 s each on 16 vCPUs (AMD EPYC).", "rev-vdW-DF2 and RPBE single points, 2 runs (123 atoms): 63 to 73 s each on 8 vCPUs (AMD EPYC).", "HSE06 single point, 2 runs (123 atoms): 15 to 17 s each on one H200.", "ωB97M-V single point, 2 runs (123 atoms): 33 to 34 s each on one H200."]}